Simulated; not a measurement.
{"material": "amorphous Be₂Y₂O₅ on monolayer MoS₂", "family": "amorphous insulators on monolayer channels", "design": {"channel": "MoS2", "host": "Be", "guest": "Y", "share": 0.5, "nitrogen": 0}, "what": "one periodic stack of amorphous Be₂Y₂O₅ and monolayer MoS₂, with two interfaces", "formula": "Be28Mo12Y28H8O74S24", "method": "A stack is periodic, with one perfect trigonal prismatic sheet of 12 formula units between the two faces of a film of the insulator. The film was melted and quenched alone by the learned potential PET-MAD, with every mass set to 25 u, and four hydrogens on each face, which extra anions balance (two H₂O in an oxide). Restraints kept it within 21 Å, the anions apart, and each hydrogen on an anion near its face. That potential, with D3's dispersion, laid the sheet on the film and set the stack's height. Then r²SCAN+rVV10 relaxed its atoms for up to about eight steps at Γ, and r²SCAN at one other k-point lined up the sheet and the film's middle by the potentials at their atoms. The insulator's edges are medians over 6 cells of the glass alone, which PET-MAD quenched and r²SCAN relaxed. They are from PBE0 with 1/ε∞ of exact exchange, in one snapshot of PET-MAD's zero-point and 300 K vibrations. The sheet is cut from the 2H crystal, as r²SCAN+rVV10 relaxes that. Its edges are the free sheet's in HSE06, each moved as spin–orbit coupling moves r²SCAN's. The code is our DFT code, but for the crystal, the spin–orbit shifts and the glass's ε∞, which are VASP's.", "check_against_measurements": {"summary": "This method failed its check, against 20 barriers for holes by photoemission on MoS₂ and WS₂ of one or more layers. A change of insulator was 1.31 eV off (root mean square), where 0.5 was allowed and predicting no change gives 1.28. The values were 1.0 eV off, and the worst, one each of TiO₂ and ZnO, 2.5 eV. Three changes of channel on silica were 0.95 eV off, against 0.57. Six conduction edges by internal photoemission were from 0.4 eV too low to 1.4 eV too high. These figures are from before hydrogen was tethered to the anions in the melt. The channel's gap, which the barrier for electrons subtracts, is unchecked, as are the density, the permittivity and the bonds.", "properties": {}}, "caveats": ["The barriers rest on the dipoles of the film's faces, which the potential and the assumed amount of hydrogen set, and the standard errors leave that out. The potential feels no long-range field, and nothing keeps a film unpolarised. So a stack's barriers are for the film's middle, between faces whose own can differ by 2 eV. An insulator that is grown on a sheet may meet it quite differently, and its screening of the sheet's gap isn't included.", "A stack has a gap if r²SCAN gives it over 0.3 eV at its one k-point. The others are averaged in, and the mean is unsound if they are the majority.", "By our own rule, a cell is partly crystallised if its cations' strongest Bragg peak is over half a perfect crystal's. Glassy ones have 0.15 to 0.4 of it, and some lie between.", "The hybrid's gaps of these glasses can miss those of real films by about 2 eV either way. Silica's is 9.9 eV against a measured 8.9 (Afanas'ev and Stesmans, 2000).", "The quick quench leaves defects in some films, such as molecules of water, or silicon with under four anions."], "this_stack": {"electron_barrier_ev": 4.112, "hole_barrier_ev": 0.379, "r2scan_gap_at_one_k_point_ev": 1.084}, "mean_of_all_stacks": {"electron_barrier_ev": 3.747, "hole_barrier_ev": 0.743, "percent_with_a_gap": 100.0}, "partly_crystallised": false, "strongest_bragg_peak_of_the_cations": 0.194, "closest_pair_across_without_hydrogen": {"atoms": "S–O", "angstrom": 2.85}, "hydrogens_on_no_anion": 0, "oxygens_with_two_or_more_hydrogens": 0, "quench_ps": 15.0, "structure_from_learned_potential": {"lattice_angstrom": [[11.0, 0.0, 0.0], [-5.5, 9.526, 0.0], [0.0, 0.0, 23.329]], "sites_fractional": [["Mo", 0.1911, 0.6739, 0.0544], ["S", 0.8577, 0.342, 0.9873], ["S", 0.8535, 0.3405, 0.1205], ["Mo", 0.3567, 0.0091, 0.054], ["S", 0.0242, 0.6747, 0.9876], ["S", 0.0226, 0.6749, 0.1197], ["Mo", 0.1914, 0.1752, 0.0551], ["S", 0.8588, 0.8427, 0.9868], ["S", 0.8557, 0.8407, 0.1204], ["Mo", 0.357, 0.5068, 0.0544], ["S", 0.0257, 0.1747, 0.9887], ["S", 0.0231, 0.1733, 0.1218], ["Mo", 0.5235, 0.8423, 0.054], ["S", 0.1882, 0.5033, 0.9895], ["S", 0.1925, 0.5083, 0.1212], ["Mo", 0.5223, 0.3412, 0.0533], ["S", 0.1907, 0.0097, 0.9874], ["S", 0.1909, 0.0084, 0.1211], ["Mo", 0.69, 0.675, 0.0528], ["S", 0.355, 0.3408, 0.9874], ["S", 0.3581, 0.3425, 0.1212], ["Mo", 0.8576, 0.0082, 0.054], ["S", 0.5207, 0.6746, 0.9873], ["S", 0.5247, 0.6755, 0.1201], ["Mo", 0.6896, 0.1759, 0.0531], ["S", 0.3562, 0.8419, 0.9875], ["S", 0.3575, 0.8431, 0.1211], ["Mo", 0.8551, 0.5065, 0.0536], ["S", 0.5222, 0.1744, 0.9868], ["S", 0.5232, 0.1757, 0.12], ["Mo", 0.0244, 0.8432, 0.0539], ["S", 0.6899, 0.5078, 0.9864], ["S", 0.6888, 0.5087, 0.1193], ["Mo", 0.0219, 0.3397, 0.0553], ["S", 0.6911, 0.0091, 0.9869], ["S", 0.6913, 0.0108, 0.119], ["O", 0.9692, 0.5053, 0.5151], ["O", 0.3709, 0.2058, 0.7728], ["Y", 0.7591, 0.6691, 0.8225], ["O", 0.3674, 0.8683, 0.2863], ["Be", 0.6451, 0.7949, 0.2685], ["O", 0.8309, 0.0823, 0.775], ["O", 0.2818, 0.2693, 0.5164], ["O", 0.3011, 0.84, 0.7123], ["O", 0.9108, 0.8751, 0.7832], ["Y", 0.3745, 0.0423, 0.5351], ["O", 0.6918, 0.4072, 0.448], ["O", 0.7123, 0.5193, 0.2607], ["O", 0.4723, 0.2917, 0.6638], ["Y", 0.1686, 0.6137, 0.571], ["Be", 0.1678, 0.1624, 0.5665], ["Be", 0.1466, 0.7502, 0.6771], ["O", 0.7925, 0.7712, 0.6591], ["Y", 0.4731, 0.7091, 0.858], ["O", 0.3389, 0.5608, 0.5383], ["O", 0.6559, 0.5921, 0.742], ["O", 0.9997, 0.1043, 0.5541], ["O", 0.1077, 0.1028, 0.7035], ["Y", 0.404, 0.0252, 0.3682], ["O", 0.9987, 0.696, 0.8072], ["O", 0.0415, 0.205, 0.2982], ["O", 0.7109, 0.197, 0.8448], ["O", 0.5873, 0.8778, 0.2372], ["O", 0.5102, 0.622, 0.657], ["Y", 0.7442, 0.4257, 0.5449], ["O", 0.416, 0.1479, 0.4512], ["Be", 0.0885, 0.6684, 0.3836], ["Y", 0.2792, 0.065, 0.6943], ["O", 0.7961, 0.8435, 0.2883], ["Y", 0.895, 0.3849, 0.425], ["Be", 0.3668, 0.8794, 0.6452], ["O", 0.395, 0.7611, 0.624], ["O", 0.0362, 0.5068, 0.2334], ["Y", 0.3604, 0.6865, 0.348], ["O", 0.5611, 0.0131, 0.517], ["Be", 0.2848, 0.1884, 0.4574], ["O", 0.1374, 0.1794, 0.8286], ["O", 0.1787, 0.6098, 0.4196], ["Be", 0.5533, 0.2335, 0.6257], ["O", 0.6994, 0.6035, 0.3748], ["O", 0.5334, 0.6716, 0.3061], ["Y", 0.5717, 0.3653, 0.7481], ["Y", 0.1697, 0.7431, 0.2346], ["Be", 0.9617, 0.3522, 0.527], ["Be", 0.0255, 0.2287, 0.5991], ["Y", 0.7886, 0.7884, 0.5567], ["O", 0.6541, 0.5647, 0.5542], ["O", 0.641, 0.852, 0.5807], ["Be", 0.5494, 0.788, 0.6379], ["Be", 0.6652, 0.1377, 0.4823], ["O", 0.211, 0.4832, 0.3104], ["Be", 0.5603, 0.2688, 0.4204], ["O", 0.7011, 0.2585, 0.7392], ["Y", 0.8744, 0.9814, 0.7053], ["O", 0.7014, 0.821, 0.86], ["O", 0.8986, 0.1586, 0.6483], ["O", 0.464, 0.8922, 0.8264], ["Y", 0.3065, 0.5923, 0.6951], ["O", 0.1414, 0.3675, 0.717], ["Be", 0.0306, 0.8394, 0.7696], ["Be", 0.2246, 0.1196, 0.8019], ["O", 0.4594, 0.6517, 0.4254], ["Y", 0.245, 0.792, 0.8042], ["Be", 0.2209, 0.7509, 0.4512], ["Be", 0.7788, 0.3236, 0.7993], ["O", 0.9375, 0.3561, 0.3374], ["Y", 0.5277, 0.4643, 0.3142], ["Y", 0.432, 0.413, 0.5849], ["O", 0.6565, 0.1698, 0.4164], ["O", 0.2908, 0.2908, 0.4061], ["O", 0.0334, 0.3161, 0.4682], ["Y", 0.1311, 0.383, 0.8135], ["O", 0.5213, 0.5292, 0.8534], ["O", 0.729, 0.3024, 0.6258], ["Y", 0.688, 0.0755, 0.6029], ["O", 0.3225, 0.6079, 0.7842], ["O", 0.5496, 0.915, 0.378], ["Be", 0.7669, 0.5445, 0.4141], ["Y", 0.4927, 0.781, 0.5059], ["O", 0.2217, 0.6236, 0.8743], ["Y", 0.8905, 0.6828, 0.3134], ["Be", 0.12, 0.9455, 0.401], ["Be", 0.1927, 0.3373, 0.299], ["O", 0.4726, 0.0506, 0.6329], ["Be", 0.1186, 0.8852, 0.5933], ["O", 0.9221, 0.5947, 0.398], ["O", 0.2025, 0.0442, 0.5884], ["Be", 0.1508, 0.2503, 0.683], ["O", 0.1853, 0.9597, 0.7894], ["O", 0.0445, 0.8307, 0.2495], ["Y", 0.9258, 0.3608, 0.6829], ["O", 0.3141, 0.3062, 0.294], ["O", 0.0301, 0.3729, 0.5869], ["O", 0.9639, 0.8804, 0.3726], ["Be", 0.9204, 0.5383, 0.8026], ["Y", 0.9093, 0.0321, 0.8482], ["O", 0.1907, 0.8377, 0.406], ["Be", 0.0628, 0.4818, 0.3018], ["Be", 0.6819, 0.0573, 0.387], ["O", 0.1972, 0.2799, 0.6193], ["O", 0.1011, 0.5881, 0.6675], ["O", 0.9663, 0.7711, 0.5894], ["Be", 0.6497, 0.658, 0.6864], ["O", 0.7589, 0.4589, 0.8152], ["O", 0.0961, 0.6479, 0.3177], ["O", 0.0409, 0.8018, 0.6997], ["O", 0.9667, 0.2528, 0.8781], ["O", 0.2946, 0.7989, 0.507], ["O", 0.4983, 0.2625, 0.3556], ["O", 0.5226, 0.263, 0.5606], ["O", 0.2136, 0.8301, 0.6144], ["O", 0.2248, 0.0539, 0.346], ["O", 0.8339, 0.0872, 0.3777], ["O", 0.7646, 0.8728, 0.4722], ["O", 0.1395, 0.0354, 0.4569], ["Y", 0.619, 0.035, 0.7644], ["Be", 0.9283, 0.7648, 0.6541], ["O", 0.7948, 0.2395, 0.5158], ["O", 0.9545, 0.4229, 0.7841], ["Be", 0.9318, 0.2141, 0.3351], ["O", 0.6344, 0.9206, 0.6859], ["Y", 0.7032, 0.8073, 0.3823], ["Y", 0.9706, 0.0828, 0.4616], ["Y", 0.2653, 0.4431, 0.4572], ["Be", 0.3157, 0.2221, 0.3509], ["Y", 0.032, 0.0043, 0.2926], ["H", 0.7198, 0.4859, 0.2236], ["H", 0.4579, 0.8893, 0.267], ["H", 0.0096, 0.4327, 0.2064], ["H", 0.6543, 0.9614, 0.2177], ["H", 0.6511, 0.2032, 0.8731], ["H", 0.4766, 0.4382, 0.8711], ["H", 0.8781, 0.2525, 0.8747], ["H", 0.1781, 0.6238, 0.9099]]}, "structure_after_r2scan": {"lattice_angstrom": [[11.0, 0.0, 0.0], [-5.5, 9.526, 0.0], [0.0, 0.0, 23.329]], "sites_fractional": [["Mo", 0.2165, 0.663, 0.0515], ["S", 0.8837, 0.3323, 0.9846], ["S", 0.8804, 0.3294, 0.1183], ["Mo", 0.3825, 0.997, 0.051], ["S", 0.0491, 0.6637, 0.9847], ["S", 0.0492, 0.666, 0.1172], ["Mo", 0.2169, 0.1642, 0.0521], ["S", 0.8836, 0.8313, 0.983], ["S", 0.8826, 0.8312, 0.1176], ["Mo", 0.3834, 0.4968, 0.0524], ["S", 0.0518, 0.1653, 0.9846], ["S", 0.0485, 0.1624, 0.1188], ["Mo", 0.5499, 0.8313, 0.0519], ["S", 0.2161, 0.4939, 0.9859], ["S", 0.2164, 0.4965, 0.119], ["Mo", 0.5493, 0.3311, 0.051], ["S", 0.2169, 0.9991, 0.9839], ["S", 0.2165, 0.9967, 0.1185], ["Mo", 0.7163, 0.6649, 0.0503], ["S", 0.3823, 0.3309, 0.9845], ["S", 0.3841, 0.3306, 0.1191], ["Mo", 0.8833, 0.9977, 0.0504], ["S", 0.5472, 0.6643, 0.9847], ["S", 0.5516, 0.6654, 0.1187], ["Mo", 0.7163, 0.1647, 0.0506], ["S", 0.3826, 0.8293, 0.9845], ["S", 0.3822, 0.8307, 0.1188], ["Mo", 0.8815, 0.4969, 0.0517], ["S", 0.5487, 0.1641, 0.9839], ["S", 0.5493, 0.164, 0.1178], ["Mo", 0.0499, 0.8326, 0.0507], ["S", 0.7161, 0.4972, 0.9837], ["S", 0.7153, 0.4982, 0.1178], ["Mo", 0.0484, 0.3295, 0.052], ["S", 0.7159, 0.998, 0.9836], ["S", 0.7183, 0.9992, 0.1172], ["O", 0.9577, 0.5065, 0.5152], ["O", 0.3704, 0.2085, 0.7743], ["Y", 0.7509, 0.6674, 0.822], ["O", 0.3617, 0.874, 0.2854], ["Be", 0.6387, 0.8002, 0.2696], ["O", 0.8258, 0.0829, 0.7766], ["O", 0.2717, 0.2708, 0.5169], ["O", 0.2954, 0.8329, 0.713], ["O", 0.9035, 0.8747, 0.7839], ["Y", 0.3635, 0.0462, 0.5345], ["O", 0.6843, 0.4122, 0.4488], ["O", 0.7058, 0.5195, 0.2617], ["O", 0.4579, 0.2915, 0.6633], ["Y", 0.1526, 0.6147, 0.571], ["Be", 0.1582, 0.1645, 0.5678], ["Be", 0.1401, 0.7519, 0.6779], ["O", 0.7854, 0.7725, 0.6601], ["Y", 0.4659, 0.7091, 0.8581], ["O", 0.3224, 0.5596, 0.5402], ["O", 0.6469, 0.5884, 0.7418], ["O", 0.9913, 0.1068, 0.5552], ["O", 0.102, 0.1084, 0.7059], ["Y", 0.4014, 0.033, 0.3684], ["O", 0.9929, 0.6973, 0.809], ["O", 0.0349, 0.2123, 0.2965], ["O", 0.7074, 0.1984, 0.8476], ["O", 0.5875, 0.8857, 0.2348], ["O", 0.5031, 0.6269, 0.6577], ["Y", 0.7344, 0.4298, 0.5463], ["O", 0.4105, 0.155, 0.4513], ["Be", 0.0794, 0.6719, 0.3834], ["Y", 0.2717, 0.0688, 0.6934], ["O", 0.7889, 0.8453, 0.2893], ["Y", 0.887, 0.3894, 0.4255], ["Be", 0.3617, 0.8831, 0.6449], ["O", 0.3929, 0.7687, 0.6211], ["O", 0.0383, 0.511, 0.2315], ["Y", 0.3541, 0.6943, 0.35], ["O", 0.5491, 0.0151, 0.5178], ["Be", 0.2774, 0.1929, 0.4575], ["O", 0.1362, 0.1818, 0.8306], ["O", 0.167, 0.6117, 0.4199], ["Be", 0.5427, 0.2359, 0.6255], ["O", 0.69, 0.6096, 0.3767], ["O", 0.5247, 0.6773, 0.3063], ["Y", 0.5693, 0.3624, 0.7449], ["Y", 0.1627, 0.7495, 0.2363], ["Be", 0.9507, 0.3532, 0.5276], ["Be", 0.0161, 0.2314, 0.6002], ["Y", 0.7833, 0.792, 0.5565], ["O", 0.6434, 0.5684, 0.555], ["O", 0.6403, 0.8605, 0.5822], ["Be", 0.5458, 0.7938, 0.6388], ["Be", 0.6559, 0.1397, 0.4832], ["O", 0.2058, 0.4899, 0.3118], ["Be", 0.553, 0.2766, 0.4209], ["O", 0.6978, 0.2559, 0.7409], ["Y", 0.8682, 0.9838, 0.7053], ["O", 0.6966, 0.821, 0.8633], ["O", 0.8897, 0.1614, 0.6498], ["O", 0.4552, 0.8916, 0.8284], ["Y", 0.3012, 0.599, 0.6949], ["O", 0.1353, 0.3727, 0.7178], ["Be", 0.0243, 0.8405, 0.7702], ["Be", 0.2225, 0.1216, 0.8026], ["O", 0.4511, 0.6629, 0.4281], ["Y", 0.2373, 0.7919, 0.804], ["Be", 0.2109, 0.7535, 0.4515], ["Be", 0.7736, 0.3235, 0.8011], ["O", 0.9303, 0.3624, 0.3367], ["Y", 0.5206, 0.471, 0.3147], ["Y", 0.4208, 0.415, 0.5854], ["O", 0.6511, 0.1742, 0.4173], ["O", 0.2809, 0.2949, 0.4062], ["O", 0.0241, 0.3192, 0.4692], ["Y", 0.1255, 0.3835, 0.8134], ["O", 0.5193, 0.5335, 0.8603], ["O", 0.7191, 0.3108, 0.6286], ["Y", 0.6802, 0.0812, 0.603], ["O", 0.3224, 0.6063, 0.7848], ["O", 0.5461, 0.9238, 0.3749], ["Be", 0.7589, 0.5496, 0.415], ["Y", 0.4777, 0.7816, 0.5126], ["O", 0.2094, 0.6153, 0.8727], ["Y", 0.8814, 0.6912, 0.3147], ["Be", 0.1162, 0.9502, 0.401], ["Be", 0.1868, 0.3437, 0.2996], ["O", 0.4656, 0.0546, 0.6346], ["Be", 0.1109, 0.8866, 0.5948], ["O", 0.914, 0.6003, 0.3983], ["O", 0.1929, 0.0462, 0.5902], ["Be", 0.1436, 0.2548, 0.684], ["O", 0.1805, 0.9612, 0.7891], ["O", 0.0379, 0.8378, 0.2489], ["Y", 0.9183, 0.3636, 0.684], ["O", 0.3079, 0.3116, 0.2941], ["O", 0.0188, 0.3746, 0.5879], ["O", 0.9603, 0.886, 0.3732], ["Be", 0.9143, 0.539, 0.8047], ["Y", 0.9054, 0.0307, 0.8479], ["O", 0.1874, 0.8417, 0.4046], ["Be", 0.0573, 0.4871, 0.3018], ["Be", 0.6785, 0.0649, 0.3863], ["O", 0.1872, 0.282, 0.6202], ["O", 0.0924, 0.5901, 0.6675], ["O", 0.9591, 0.7698, 0.5902], ["Be", 0.6417, 0.659, 0.6868], ["O", 0.7519, 0.4585, 0.8158], ["O", 0.0846, 0.6512, 0.3169], ["O", 0.0336, 0.8027, 0.7007], ["O", 0.9616, 0.2499, 0.8814], ["O", 0.28, 0.8006, 0.5083], ["O", 0.4927, 0.2705, 0.356], ["O", 0.5139, 0.265, 0.5609], ["O", 0.208, 0.8355, 0.6168], ["O", 0.2204, 0.0597, 0.3461], ["O", 0.8309, 0.0944, 0.3777], ["O", 0.7639, 0.8808, 0.4729], ["O", 0.1354, 0.0382, 0.4575], ["Y", 0.6127, 0.0338, 0.766], ["Be", 0.9198, 0.7636, 0.6549], ["O", 0.7837, 0.2401, 0.5183], ["O", 0.9484, 0.4232, 0.7865], ["Be", 0.9261, 0.2209, 0.3347], ["O", 0.6265, 0.9206, 0.6883], ["Y", 0.6931, 0.8126, 0.3851], ["Y", 0.9668, 0.0881, 0.4626], ["Y", 0.2556, 0.4476, 0.4581], ["Be", 0.3102, 0.2279, 0.3511], ["Y", 0.0257, 0.0111, 0.2946], ["H", 0.7248, 0.458, 0.239], ["H", 0.4519, 0.8946, 0.2667], ["H", 0.0293, 0.4376, 0.2066], ["H", 0.6623, 0.9759, 0.223], ["H", 0.6428, 0.2042, 0.8736], ["H", 0.4612, 0.4337, 0.855], ["H", 0.8729, 0.2493, 0.8767], ["H", 0.154, 0.6082, 0.9059]]}, "definitions": "The barrier for holes is the channel's valence edge less the insulator's, and that for electrons is the insulator's conduction edge less the channel's. By our own rule, the glass's valence edge passes over one filled level for every 20 anions, which in oxides usually puts it 0.2 to 0.7 eV under the highest, and with nitrogen can put it further. Its conduction edge passes over up to as many empty levels that are spread over fewer than ten atoms.", "run_times": ["r²SCAN and HSE06 on the channel in our DFT code, 2 runs (3 to 12 atoms): 8 to 30 s each on 16 vCPUs (AMD EPYC, Intel Xeon).", "melt, quench and vibrations of the glass with PET-MAD, 6 runs (117 atoms): 1,626 to 2,444 s each on 4 vCPUs (AMD EPYC).", "r²SCAN relaxation of the glass in our DFT code, 6 runs (117 atoms): 111 to 686 s each on 16 vCPUs (AMD EPYC, Intel Xeon).", "levels of the glass in our DFT code, once with HSE06 and twice with dielectric-dependent PBE0, 6 runs (117 atoms): 167 to 436 s each on 16 vCPUs (AMD EPYC, Intel Xeon).", "melt and quench of the film with PET-MAD, 16 runs (138 atoms): 2,258 to 4,412 s each on 4 vCPUs (AMD EPYC).", "relaxation of the sheet on the film with PET-MAD and D3, 16 runs (174 atoms): 532 to 714 s each on 4 vCPUs (AMD EPYC).", "r²SCAN+rVV10 relaxation of the stack in our DFT code, 16 runs (174 atoms): 68 to 179 s each on 16 vCPUs (AMD EPYC, Intel Xeon)."]}